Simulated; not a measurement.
{"material": "amorphous Si₈₂B₁₈ oxynitride with 31% N", "family": "silicate glasses and oxynitrides", "design": {"base": "Si", "second": "B", "second_percent": 18, "third": null, "third_percent": 0, "fourth": null, "fourth_percent": 0, "nitrogen": 31}, "nominal_atomic_percent": {"B": 6.78, "N": 19.32, "O": 43.0, "Si": 30.9}, "method": "One cell of this glass, which learned potentials quenched from the melt and DFT then relaxed. One cell's values scatter about the glass's. Springs kept the hot anions from pairing. So fast a quench leaves more disorder than a real glass has, and the composition may really crystallise or unmix. VASP then calculated the cells in r²SCAN+rVV10 at one k-point, without spin. A cell counts as relaxed if no force is over 0.15 eV/Å. A learned potential proposes how the ions follow a strain or a field, and directions in which it slides are pinned. That can leave one cell's modulus a fifth too high. The moduli are Voigt's averages, an upper bound. Neighbours are counted within 1.32 times the cation's usual distance to its three nearest anions, and their means are over the cations. The mean bond length averages each kind of bond's median. The formation energy is from the elements' crystals and molecules, whose runs had their own cutoff and k-meshes, with no correction. The electrons' responses are plain r²SCAN's. The spectrum is of independent electrons on a finer mesh, with the empty bands raised by HSE06's shift. Tauc's line is fitted where α is 30,000 to 200,000 per cm, and no gap is given where it ends well below the cells' lowest transitions. The index is at 633 nm, from ε∞ in a finite field, with that spectrum's dispersion.", "check_against_measurements": {"summary": "Against measurements on dense films and bulk glasses of oxides and oxynitrides, this method's mean error, and its root-mean-square error in a change, were: density 1% low and 5% (45 cases); Young's modulus 18% low and 21% (29 cases); index 1% high and 3% (34 cases); dielectric constant κ 3% low and 37% (76 cases); Tauc gap 13% low and 23% (31 cases, and 1 with no value). Over amorphous materials of all sorts, they were 1% high and 2% for 50 bond lengths, and 1% high and 13% for 53 coordination numbers. No formation energy or thermal conductivity was compared.", "properties": {"density": {"bar": "met", "least_change_taken_as_resolved": "12%"}, "Young's modulus": {"bar": "missed, with an error in a change of 21% (23% among films), against a bar of 11% and 64% for predicting no change", "least_change_taken_as_resolved": "26%"}, "refractive index": {"bar": "missed, with an error in a change of 4.1% among films, against a bar of 3.5% and 19% for predicting no change", "least_change_taken_as_resolved": "7%"}, "dielectric constant κ": {"bar": "missed, with an error in a change of 37% (45% among films), against a bar of 15% and 90% for predicting no change", "least_change_taken_as_resolved": "57%"}, "Tauc gap": {"bar": "missed, with an error in a change of 23%, against a bar of 9% and 39% for predicting no change", "least_change_taken_as_resolved": "26%"}, "mean bond length": {"bar": "missed, with an error in a change of 2.7% among films, against a bar of 2% and 22% for predicting no change", "least_change_taken_as_resolved": "4%"}, "mean coordination number": {"bar": "missed, with an error in a change of 13% (15% among films), against a bar of 10% and 69% for predicting no change", "least_change_taken_as_resolved": "17%"}}}, "caution": "Some of these results are doubtful; see the notes after them.", "atoms_in_the_cell": {"B": 7, "N": 19, "O": 42, "Si": 30}, "density_g_per_cm3": 2.415, "youngs_modulus_gpa": 114.558, "mean_coordination": 3.784, "mean_bond_length_angstrom": 1.627, "formation_energy_ev_per_atom": -2.224, "static_dielectric_constant": 4.796, "refractive_index": 1.624, "tauc_gap_ev": 5.983, "bulk_modulus_gpa": 72.287, "shear_modulus_gpa": 46.347, "electronic_dielectric_constant": 2.593, "hse06_gap_between_levels_at_gamma_ev": 4.991, "failures": [], "structure_from_the_learned_potential": {"cubic_cell_side_angstrom": 10.865, "positions_angstrom": {"B": [[10.229, 8.164, 5.526], [2.006, 0.452, 5.342], [8.24, 7.289, 9.556], [3.027, 7.846, 6.117], [6.728, 6.858, 5.272], [1.055, 9.1, 6.94], [6.729, 0.607, 5.047]], "N": [[10.614, 8.357, 6.964], [9.962, 7.794, 2.254], [4.53, 8.346, 9.237], [2.696, 6.161, 9.15], [7.51, 1.694, 4.76], [1.231, 10.368, 6.325], [9.228, 6.331, 9.046], [3.098, 1.261, 5.727], [7.078, 7.366, 8.755], [1.12, 0.514, 4.215], [6.269, 7.893, 4.478], [2.274, 8.329, 7.477], [10.058, 9.314, 4.669], [5.815, 10.589, 5.141], [7.107, 6.013, 6.167], [8.769, 5.409, 0.851], [4.932, 2.108, 7.248], [2.681, 6.449, 6.051], [7.279, 6.917, 2.102]], "O": [[6.408, 4.219, 0.655], [9.763, 0.93, 5.893], [6.69, 10.168, 8.867], [0.378, 5.197, 10.477], [1.464, 7.28, 3.359], [1.167, 4.196, 4.968], [8.003, 9.421, 2.905], [7.525, 3.677, 2.877], [3.777, 10.39, 7.798], [1.921, 6.942, 0.788], [0.559, 7.663, 9.487], [8.493, 7.989, 10.721], [2.481, 9.935, 10.13], [3.5, 3.98, 6.071], [10.231, 10.769, 2.42], [7.602, 1.797, 9.226], [3.815, 4.537, 1.292], [5.218, 2.882, 4.427], [5.029, 6.152, 10.614], [5.041, 5.988, 7.951], [1.615, 0.72, 1.355], [9.643, 3.338, 4.737], [5.809, 8.646, 6.938], [6.785, 0.125, 0.432], [10.243, 6.931, 4.927], [6.049, 1.35, 2.541], [4.162, 0.207, 1.07], [0.326, 2.573, 2.771], [3.778, 8.641, 5.345], [0.548, 5.906, 7.593], [10.655, 5.178, 3.036], [5.155, 1.336, 9.767], [5.722, 5.229, 2.922], [4.427, 3.815, 9.685], [7.073, 4.466, 8.488], [3.913, 7.065, 2.397], [9.32, 3.656, 9.563], [5.653, 9.412, 2.288], [3.177, 5.008, 3.703], [8.566, 2.894, 7.074], [2.464, 9.238, 1.861], [2.882, 1.852, 8.615]], "Si": [[10.487, 7.11, 8.224], [6.571, 2.537, 3.528], [5.684, 0.051, 1.63], [8.721, 7.079, 1.223], [6.615, 0.651, 9.779], [9.611, 5.078, 10.274], [10.776, 10.73, 5.271], [2.448, 7.665, 2.12], [6.069, 8.725, 8.518], [4.339, 6.639, 9.265], [2.593, 4.943, 5.164], [3.201, 9.29, 8.811], [8.881, 2.265, 5.643], [9.608, 9.351, 2.983], [3.531, 1.026, 7.345], [1.375, 6.442, 10.26], [8.112, 3.204, 8.588], [4.298, 2.617, 5.72], [2.04, 6.508, 7.628], [6.684, 5.902, 7.785], [4.416, 2.456, 8.879], [7.135, 5.059, 1.922], [0.039, 3.787, 3.846], [6.753, 8.341, 2.87], [4.202, 5.468, 2.582], [2.692, 10.47, 0.839], [5.391, 9.036, 5.452], [10.78, 6.755, 3.369], [0.639, 0.963, 2.637], [4.945, 4.58, 0.134]]}}, "structure_relaxed_by_dft": {"cubic_cell_side_angstrom": 10.848, "positions_angstrom": {"B": [[10.2, 8.156, 5.522], [2.026, 0.445, 5.308], [8.215, 7.263, 9.542], [3.026, 7.835, 6.102], [6.7, 6.831, 5.246], [1.052, 9.091, 6.948], [6.728, 0.596, 5.045]], "N": [[10.596, 8.337, 6.956], [9.952, 7.798, 2.248], [4.53, 8.336, 9.236], [2.705, 6.15, 9.156], [7.508, 1.69, 4.755], [1.242, 10.338, 6.303], [9.217, 6.32, 9.049], [3.121, 1.248, 5.693], [7.071, 7.347, 8.721], [1.133, 0.506, 4.187], [6.241, 7.883, 4.469], [2.272, 8.312, 7.479], [10.032, 9.307, 4.663], [5.783, 10.587, 5.12], [7.08, 5.973, 6.131], [8.747, 5.409, 0.849], [4.92, 2.111, 7.238], [2.68, 6.444, 6.036], [7.272, 6.902, 2.113]], "O": [[6.411, 4.184, 0.647], [9.774, 0.948, 5.88], [6.697, 10.15, 8.851], [0.391, 5.183, 10.478], [1.463, 7.283, 3.38], [1.158, 4.2, 4.953], [7.976, 9.407, 2.892], [7.531, 3.672, 2.875], [3.775, 10.362, 7.78], [1.913, 6.944, 0.806], [0.57, 7.642, 9.47], [8.454, 7.976, 10.707], [2.476, 9.922, 10.118], [3.483, 3.973, 6.068], [10.192, 10.778, 2.427], [7.587, 1.798, 9.222], [3.807, 4.522, 1.283], [5.219, 2.897, 4.421], [5.047, 6.137, 10.611], [5.027, 5.981, 7.937], [1.597, 0.73, 1.334], [9.614, 3.356, 4.729], [5.799, 8.635, 6.921], [6.778, 0.119, 0.436], [10.206, 6.923, 4.917], [6.035, 1.356, 2.538], [4.148, 0.226, 1.075], [0.316, 2.583, 2.769], [3.753, 8.657, 5.337], [0.56, 5.877, 7.588], [10.632, 5.185, 3.015], [5.141, 1.319, 9.752], [5.72, 5.209, 2.904], [4.423, 3.801, 9.668], [7.058, 4.46, 8.473], [3.914, 7.053, 2.404], [9.314, 3.647, 9.552], [5.628, 9.397, 2.279], [3.178, 4.983, 3.695], [8.555, 2.886, 7.07], [2.464, 9.239, 1.878], [2.871, 1.831, 8.593]], "Si": [[10.472, 7.083, 8.21], [6.57, 2.536, 3.527], [5.67, 0.057, 1.631], [8.705, 7.081, 1.226], [6.604, 0.645, 9.766], [9.61, 5.065, 10.267], [10.77, 10.716, 5.253], [2.449, 7.664, 2.136], [6.062, 8.709, 8.5], [4.347, 6.629, 9.266], [2.587, 4.939, 5.155], [3.196, 9.268, 8.801], [8.87, 2.27, 5.635], [9.581, 9.349, 2.979], [3.527, 1.011, 7.317], [1.387, 6.43, 10.258], [8.099, 3.202, 8.581], [4.296, 2.619, 5.712], [2.051, 6.491, 7.627], [6.668, 5.89, 7.748], [4.401, 2.441, 8.861], [7.143, 5.045, 1.908], [0.026, 3.801, 3.836], [6.724, 8.322, 2.866], [4.198, 5.451, 2.575], [2.681, 10.463, 0.836], [5.372, 9.03, 5.441], [10.758, 6.758, 3.365], [0.63, 0.976, 2.622], [4.949, 4.559, 0.133]]}}, "notes_on_the_results": {"known_limit": "Over the 6 cells of amorphous Si₈₂B₁₈ oxynitride with 31% N, 7 of the 40 B atoms have only two neighbours. The learned potential's fast quench often leaves such atoms, so boron's coordination here, and the properties that depend on it, needn't be a real glass's."}, "run_times": ["melt and quench on the learned potential PET-MAD-S 1.6 (with VASP's single points, to correct its pressure), 6 runs (96 to 101 atoms): 2,788 to 2,991 s each on 4 vCPUs (Intel Xeon).", "r²SCAN+rVV10 relaxation in VASP, 6 runs (96 to 101 atoms): 228 to 441 s each on 16 vCPUs (AMD EPYC, Intel Xeon).", "r²SCAN response to a field in VASP, 4 runs (96 to 98 atoms): 1,190 to 1,359 s each on 16 vCPUs (AMD EPYC).", "r²SCAN+rVV10 force constants in VASP, 4 runs (96 to 98 atoms): 337 to 572 s each on 16 vCPUs (AMD EPYC, Intel Xeon).", "r²SCAN+rVV10 elastic constants in VASP, 6 runs (96 to 101 atoms): 803 to 1,192 s each on 16 vCPUs (AMD EPYC, Intel Xeon).", "HSE06 levels in VASP, 4 runs (96 to 98 atoms): 84 to 134 s each on 16 vCPUs (AMD EPYC, Intel Xeon).", "r²SCAN optical spectrum in VASP, 4 runs (96 to 98 atoms): 352 to 579 s each on 16 vCPUs (AMD EPYC, Intel Xeon).", "r²SCAN response to a field in VASP (again, by damped steps, as the Born charges had missed their sum rule) (98 atoms): 1,971 s on 16 vCPUs (Intel Xeon)."]}